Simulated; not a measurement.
{"formula": "ZrCo", "space_group": "Pm-3m", "property": "Bader charges", "method": {"name": "r²SCAN, with Bader's analysis of the density", "program": "our DFT code", "known_error": "In our tests on over 100 crystals, our DFT code's and VASP's mean charges of an element differed by 0.01 e in the median, and by about 0.3 e at most, in perchlorates, where our DFT code's match a calculation with all the electrons."}, "notes": ["A Bader charge is not an oxidation state: in a salt it's usually smaller, and in an alloy it also counts how the atoms share the space.", "Our own script averages the atoms' charges, and gives any maximum of the density on a bond between two like atoms of a non-metal or metalloid to those atoms.", "Electrons between the atoms, as in an electride, count as an atom's unless the density has a maximum there.", "The remaining notes are on the crystal's structure and ground state.", "r²SCAN can give a metal moments that are too large, or that the real one lacks, and can choose the wrong order."], "values": {"mean_charges_e": {"Zr": 1.36, "Co": -1.36}, "mean_basin_volumes_Å3": {"Zr": 14.4, "Co": 18.6}}, "structure": {"cell": {"a": 3.209}, "sites": [["Zr", "1a", 0, 0, 0], ["Co", "1b", 0.5, 0.5, 0.5]], "relaxed_in": "r²SCAN", "starting_structure": "a measured one from the Crystallography Open Database"}, "ground_state": {"method": "r²SCAN", "program": "our DFT code", "energy_above_hull_meV_per_atom": 0, "magnetic_order": "ferromagnetic"}, "run_times": {"this_property": ["Our DFT code, r²SCAN single point with Bader charges (2 atoms, 6,912 k-points, spin-polarised): 7 s on 4 vCPUs (AMD EPYC)."]}}